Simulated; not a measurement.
{"formula": "MnFeB", "space_group": "Pnma", "property": "relaxed structure and formation energy", "method": {"name": "r²SCAN", "program": "dft", "known_error": "On magnetic metals in our tests, it missed measured formation enthalpies by 0.08 eV per atom and volumes by 2% on average. Its competing phases and elements may have used any of our builds. Put on one zero, their energies agreed within 0.13 meV per atom in nine of ten, but about one magnetic run in fifty ended in another state."}, "notes": ["A learned potential took the relaxation's first steps, and DFT finished it. No distortion of lower symmetry was looked for, except any that an order of spins or orbitals brings, so the crystal may be unstable against one.", "The hull is built from a list of measured and predicted phases of these elements, in the same method. Most of those were relaxed by a learned potential and then loosely by DFT, which in a few left the potential's cell as it was.", "In our tests the cohesive energies of 22 transition metals missed by 0.4 eV per atom on average, and a compound carries its elements' errors in proportion.", "The states at the Fermi level are averaged over about 0.1 eV.", "r²SCAN puts the magnetic metals Cr, Fe and Co too low in energy beside many of their compounds, so one that has been made can seem unstable, most of all where that element is among its competing phases. In our tests, the formation energies of CoSb, Co₂P, Zr₂Co, HfCo₂, FeGe, FeSi and Cr₃Si lay about 0.1 to 0.2 eV per atom above measured ones, but those of Pt's alloys with Cr or Fe (CrPt₃, FePt, FePt₃ and Fe₃Pt) lay about as far below.", "r²SCAN can give a metal moments that are too large, or that the real one lacks, and can choose the wrong order."], "values": {"formation_energy_eV_per_atom": -0.269, "energy_above_hull_meV_per_atom": 43, "cohesive_energy_eV_per_atom": 4.96, "band_gap_eV": 0.0, "states_at_fermi_level_per_eV_per_atom": 0.37, "unenhanced_sommerfeld_coefficient_mJ_per_K2_per_mol_of_atoms": 0.87, "density_g_per_cm3": 7.07, "volume_Å3_per_atom": 9.52, "magnetic_order": "ferromagnetic", "kind_of_order_is_decided_in_this_method": true, "net_moment_μB_per_formula_unit": 4.62, "dimensions_of_bonding": 3, "is_polar": false, "nearest_neighbours_Å": {"Fe–B": 2.07, "Mn–B": 2.24}, "neighbours": {"Mn": "5 B (2 at 2.24, 2 at 2.28 and 1 at 2.52 Å), 6 Fe at 2.50 to 2.73 Å and 6 Mn (2 at 2.76, 2 at 2.96 and 2 at 3.04 Å)", "Fe": "4 B (2 at 2.07, 1 at 2.17 and 1 at 2.22 Å), 2 Fe at 2.35 Å and 6 Mn at 2.50 to 2.73 Å [FeB₄ tetrahedron, angles 92 to 123°]", "B": "4 Fe (2 at 2.07, 1 at 2.17 and 1 at 2.22 Å) and 5 Mn (2 at 2.24, 2 at 2.28 and 1 at 2.52 Å)"}, "lowest_mixture_of_other_formulas": [{"formula": "MnB", "space_group": "Pnma", "share_of_atoms": 0.667, "formation_energy_eV_per_atom": -0.468, "structure_is_from": "the Materials Project"}, {"formula": "Fe", "share_of_atoms": 0.333}], "energy_above_that_mixture_meV_per_atom": 43}, "structure": {"cell": {"a": 5.67, "b": 2.96, "c": 6.812}, "sites": [["Mn", "4c", 0.026, 0.25, 0.1699], ["Fe", "4c", 0.1457, 0.25, 0.5577], ["B", "4c", 0.2677, 0.25, 0.8589]], "relaxed_in": "r²SCAN", "before_relaxation": {"source": "a calculated one from the Open Quantum Materials Database", "space_group": "Pnma", "cell": {"a": 5.621, "b": 2.97, "c": 6.75}, "sites": [["Mn", "4c", 0.0288, 0.25, 0.1707], ["Fe", "4c", 0.1491, 0.25, 0.5579], ["B", "4c", 0.2655, 0.25, 0.8572]]}}, "notes_on_the_results": {"notes": ["The formation energy is relative to antiferromagnetic δ-Mn (lower in r²SCAN than its usual form), ferromagnetic bcc Fe and α-rhombohedral B.", "Another structure of this formula, one from the Materials Project in space group Fmmm, lies 48 meV per atom above the crystal."]}, "run_times": {"relaxation_and_ground_state": ["The learned potential PET-OMat, first guess at the structure, which DFT may not use (12 atoms): 7 s on 4 vCPUs (Intel Xeon).", "r²SCAN single point, 9 runs (12 atoms): from 11 s (84 k-points, spin-polarised) to 48 s (360 k-points, spin-polarised, light settings) on 4 vCPUs (AMD EPYC), summing to 4.0 min.", "r²SCAN single point, 18 runs (spin-polarised): from 9 s (12 atoms, 360 k-points, light settings) to 28 s (12 atoms, 720 k-points) on 16 vCPUs (AMD EPYC), summing to 4.3 min.", "r²SCAN relaxation, 4 runs (12 atoms, spin-polarised): from 15 s (360 k-points, 6 steps) to 24 s (320 k-points, 6 steps) on 16 vCPUs (AMD EPYC), summing to 78 s.", "r²SCAN single point with band energies (12 atoms, 720 k-points, bands at 328 k-points, spin-polarised): 25 s on 16 vCPUs (AMD EPYC).", "Together these used 1.9 vCPU-hours."]}}